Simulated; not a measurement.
{"series": "Mg through openings in monolayer 1H-TaS₂", "what_changes": "the opening", "about": "These values are gathered from the members' own records, and the series may have further members that aren't given here. A pair of members is compared in the methods that have both. The methods disagree on it if two put it in opposite orders, each by more than any stated margin, and it's otherwise too close to tell if one is within that margin. Signs are counted likewise. A percentage is null where the mean size is within the margin. Agreement between methods doesn't show that they're right.", "quantities": [{"quantity": "the barrier for one neutral atom to pass through, from where it lands on the upper face (0 where it falls into the opening; a low one can hide a deep trap, as it leaves out the energy to get away), in eV", "methods_and_checks": ["Plane-wave PAW DFT in our DFT code, on a neutral, free-standing sheet. r²SCAN+rVV10 (in TaS₂ and NbS₂, rev-vdW-DF2) relaxed the minima and paths, which the learned potential PET-MAD-S 1.6 proposed, and the other functionals are single points at its structures. The barriers are unchecked, as we found no measured one for a metal's passage through a known opening. Against related measurements, mostly on supported sheets or bulk crystals, r²SCAN+rVV10 missed two of our marks. Taking a top under the free atom's energy plus 0.3 eV as passable, it gave 4 of 5 reported outcomes (3 of them inferred with DFT's help), but not the only one that was blocked, Au at bilayer silica. For K on graphene it gave a binding 46% (0.46 eV) stronger, and a height just over 7% lower, than those on graphite, against marks of 25% and 7%. It met our marks on 6 bond lengths in graphene's holes (1.2% off on average; 4 are EXAFS fits of N-doped carbon powders) and on adatoms' sites and magnetism (5 of 6 right, but not Co's site). The search can miss a lower path or minimum. A second one, with other random starts and twice the effort, moved 5 of 58 random cases' barriers by over 0.1 eV: one down by 0.4 eV (53%), and four up by 8 to 14%. Another learned potential led DFT to a barrier over 0.1 eV lower in 2 of 27 (by 4 to 5%), and to such a deeper minimum in 1 of 28 (by 7% of its binding). Cells about twice as large moved 10 barriers by 0.05 eV on average (1.5% of their mean, but 45% of the smallest), and their binding energies by up to 7%, though the cases that depend most on the k-mesh weren't among them. In 4 cases VASP, on the same structures, differed by up to 0.02 eV in the barrier (at most 8%) and up to 0.13 eV in the binding energy (29% of that one)."], "members": [{"member": "O in place of one S of the upper face", "rev-vdW-DF2": 3.73, "r²SCAN+rVV10": 3.81, "RPBE": 3.4}, {"member": "no defect", "rev-vdW-DF2": 4.23, "r²SCAN+rVV10": 4.47, "RPBE": 3.98}, {"member": "one S vacancy in the upper face", "rev-vdW-DF2": 2.75, "r²SCAN+rVV10": 2.63, "RPBE": 2.61}, {"member": "one Ta vacancy", "note": "From above the atom relaxes as far as it does from below, so no barrier was found on the way in. What holds it back is the depth of its minimum. Another drop stopped further out, at a height of 2.4 Å and 1.6 eV higher in rev-vdW-DF2, and the hop in from there wasn't climbed. In rev-vdW-DF2 the opening holds the atom 2.3 eV more tightly than the perfect sheet does, so getting away costs more than passing.", "rev-vdW-DF2": 0.0}, {"member": "two S vacancies, one in each face and as close as they can be", "rev-vdW-DF2": 2.29, "r²SCAN+rVV10": 2.33, "RPBE": 2.13}], "agreement": {"margin": 0.1, "all methods": {"on_each_member's_sign": {"agree": 4, "disagree": 0}, "on_each_pair's_order": {"agree": 6, "disagree": 0}}, "r²SCAN+rVV10 against rev-vdW-DF2": {"on_each_member's_sign": {"agree": 4, "disagree": 0}, "on_each_pair's_order": {"agree": 6, "disagree": 0}, "mean_difference": 0.06, "mean_absolute_difference_as_percent_of_the_mean_size": 3.7, "mean_absolute_difference_in_changes_between_members_as_percent_of_their_mean_size": 16.5}, "RPBE against rev-vdW-DF2": {"on_each_member's_sign": {"agree": 4, "disagree": 0}, "on_each_pair's_order": {"agree": 6, "disagree": 0}, "mean_difference": -0.22, "mean_absolute_difference_as_percent_of_the_mean_size": 6.8, "mean_absolute_difference_in_changes_between_members_as_percent_of_their_mean_size": 9.7}}}, {"quantity": "the atom's binding energy in the deepest minimum that was found at the opening with the sheet's atoms in their places, from the free atom (positive where it binds), in eV", "methods_and_checks": ["Plane-wave PAW DFT in our DFT code, on a neutral, free-standing sheet. r²SCAN+rVV10 (in TaS₂ and NbS₂, rev-vdW-DF2) relaxed the minima and paths, which the learned potential PET-MAD-S 1.6 proposed, and the other functionals are single points at its structures. The barriers are unchecked, as we found no measured one for a metal's passage through a known opening. Against related measurements, mostly on supported sheets or bulk crystals, r²SCAN+rVV10 missed two of our marks. Taking a top under the free atom's energy plus 0.3 eV as passable, it gave 4 of 5 reported outcomes (3 of them inferred with DFT's help), but not the only one that was blocked, Au at bilayer silica. For K on graphene it gave a binding 46% (0.46 eV) stronger, and a height just over 7% lower, than those on graphite, against marks of 25% and 7%. It met our marks on 6 bond lengths in graphene's holes (1.2% off on average; 4 are EXAFS fits of N-doped carbon powders) and on adatoms' sites and magnetism (5 of 6 right, but not Co's site). The search can miss a lower path or minimum. A second one, with other random starts and twice the effort, moved 5 of 58 random cases' barriers by over 0.1 eV: one down by 0.4 eV (53%), and four up by 8 to 14%. Another learned potential led DFT to a barrier over 0.1 eV lower in 2 of 27 (by 4 to 5%), and to such a deeper minimum in 1 of 28 (by 7% of its binding). Cells about twice as large moved 10 barriers by 0.05 eV on average (1.5% of their mean, but 45% of the smallest), and their binding energies by up to 7%, though the cases that depend most on the k-mesh weren't among them. In 4 cases VASP, on the same structures, differed by up to 0.02 eV in the barrier (at most 8%) and up to 0.13 eV in the binding energy (29% of that one)."], "members": [{"member": "O in place of one S of the upper face", "rev-vdW-DF2": 2.85, "r²SCAN+rVV10": 3.19, "RPBE": 2.4}, {"member": "no defect", "rev-vdW-DF2": 2.5, "RPBE": 2.05}, {"member": "one S vacancy in the upper face", "rev-vdW-DF2": 1.94, "r²SCAN+rVV10": 2.22, "RPBE": 1.66}, {"member": "one Ta vacancy", "rev-vdW-DF2": 4.8, "r²SCAN+rVV10": 5.55, "RPBE": 4.62}, {"member": "two S vacancies, one in each face and as close as they can be", "rev-vdW-DF2": 2.4, "r²SCAN+rVV10": 2.75, "RPBE": 2.02}]}]}